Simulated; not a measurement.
{"formula": "SrMgPdCu", "space_group": "R3m", "property": "orbital make-up of the electronic states", "method": {"name": "r²SCAN, with Löwdin's projections of the states", "program": "our DFT code", "known_error": "In our tests on 61 crystals, our DFT code and VASP agreed within 0.05 eV on a centre and 1 point on a share nine times in ten, but another choice of orbitals often changes a share by 10 to 60% of itself, and typically moves a centre by 0.1 eV, or by 0.3 for an early metal's d and 0.7 for a metal's p."}, "notes": ["Our DFT code projects the states on free atoms' orbitals, made orthogonal by Löwdin's method, and our own script averages over energy, so counts and shares are approximate.", "A shell's centre is the mean energy of the middle 80% of its filled states, over all its element's atoms, and its marks are the means around their 10% and 90% points. Its count includes its share of the bonds, so a formally empty shell has one too.", "Energies are from the Fermi level, and states are counted down to −12 eV. A shell may have gaps between its marks, so its centre is a mean and needn't be a level. Weight in a distant band can pull a mark far out, and the centre too.", "Densities of states are of both spins, and are converged to about 5%, except beside narrow peaks and in dips. Those at the Fermi level are averaged over about 0.1 eV, so beside a steep edge they take in its tail.", "The empty d shell of Sr is projected on for the shares, and not for the counts.", "The d shell of Sr is wide enough to take in part of the neighbours' states, so its weight at the Fermi level can be too high."], "caution": "Some of these results are doubtful; see the notes after them.", "values": {"filled_shells": {"Pd 4d": {"electrons_per_atom": 9.7, "centre_eV": -2.98, "lower_mark_eV": -4.0, "upper_mark_eV": -2.0}, "Cu 3d": {"electrons_per_atom": 9.9, "centre_eV": -2.79, "lower_mark_eV": -3.6, "upper_mark_eV": -2.1}}, "states_at_the_fermi_level_per_eV_per_atom": 0.39, "mean_states_per_eV_per_atom_in_ranges_from_the_fermi_level": {"−1.5 to 0 eV": 0.38, "−0.3 to 0 eV": 0.39, "0 to 0.3 eV": 0.35, "0 to 1.5 eV": 0.5}, "shares_at_the_fermi_level_percent": {"Sr 4d": 32, "Pd 4d": 8, "Cu 3d": 4, "the rest": 56}, "states_at_the_fermi_level_per_eV_per_atom_of_its_element": {"Sr 4d": 0.5, "Pd 4d": 0.13, "Cu 3d": 0.057}}, "structure": {"cell": {"a": 4.501, "c": 15.871}, "sites": [["Sr", "3a", 0, 0, 0], ["Mg", "3a", 0, 0, 0.4969], ["Pd", "3a", 0, 0, 0.8062], ["Cu", "3a", 0, 0, 0.1922]], "relaxed_in": "r²SCAN", "starting_structure": "a calculated one from the Alexandria database"}, "ground_state": {"method": "r²SCAN", "program": "our DFT code", "energy_above_hull_meV_per_atom": 51, "magnetic_order": "none"}, "notes_on_the_results": {"notes": ["Within 1.5 eV of the Fermi level the density of states, per eV and atom and averaged over about 0.1 eV, is highest (0.74) at the upper end of that range. Within 1.5 eV of the Fermi level it is lowest (0.34) at +0.20 eV.", "The rest of the states lies in shells that aren't named, such as most elements' outer s, or in no orbital, as between the atoms. At the Fermi level it is so large that the named shells are a poor description. Most metals' empty p shells aren't projected on, so their neighbours' counts and shares take in part of that weight."]}, "run_times": {"this_property": ["Our DFT code, r²SCAN single point with density of states, 2 runs (4 atoms, 9×9×9 k-mesh, 17×17×17 k-mesh for the density of states): 52 to 61 s each on 4 vCPUs (AMD EPYC).", "Of these, the runs added for the analysis of the shells (methods run: r²SCAN) used 4.1 vCPU-minutes.", "Of these, the runs added for the analysis of the Fermi level (methods run: r²SCAN) used 3.5 vCPU-minutes.", "A calculation may also rest on runs that weren't added for it."]}}